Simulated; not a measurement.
{"formula": "Y7AgS5", "space_group": "Cmcm", "property": "electric field gradients and quadrupole couplings", "method": {"name": "r²SCAN", "program": "dft", "known_error": "In our tests on 74 crystals, 83 quadrupole couplings of various elements lay typically 10% from the measured ones, and within 25% four times in five, though small ones can be far off."}, "notes": ["The gradients are for atoms at rest. Vzz is the tensor's principal value of largest size. A coupling is the size of eQVzz/h, for the isotope's tabulated quadrupole moment Q (Stone, IAEA, INDC(NDS)-0833, 2021). A site's number counts its element's sites in the structure's order."], "caution": "Some of these results are doubtful; see the notes after them.", "structure": {"cell": {"a": 3.912, "b": 12.889, "c": 23.602}, "sites": [["Ag", "4c", 0, 0.2033, 0.25], ["Y", "4c", 0, 0.5272, 0.25], ["Y", "8f", 0, 0.0903, 0.1094], ["Y", "8f", 0, 0.183, 0.6746], ["Y", "8f", 0, 0.3632, 0.0365], ["S", "4a", 0, 0, 0], ["S", "8f", 0, 0.2746, 0.5699], ["S", "8f", 0, 0.4532, 0.1402]], "relaxed_in": "r²SCAN", "starting_structure": "a guess, made by putting other elements into another crystal's structure, and relaxing or resizing it with learned potentials"}, "values": {"sites": {"Ag": {"Vzz_1e21_V_per_m2": -7.95, "asymmetry": 0.37}, "Y1": {"Vzz_1e21_V_per_m2": 1.32, "asymmetry": 0.02}, "Y2": {"Vzz_1e21_V_per_m2": 0.73, "asymmetry": 0.11}, "Y3": {"Vzz_1e21_V_per_m2": -2.6, "asymmetry": 0.14}, "Y4": {"Vzz_1e21_V_per_m2": -1.67, "asymmetry": 0.12}, "S1": {"Vzz_1e21_V_per_m2": 0.97, "asymmetry": 0.24, "Vzz_axis": "towards a neighbouring Y", "isotope": "33S", "quadrupole_coupling_size_MHz": 1.62, "highest_NQR_line_MHz": 0.818}, "S2": {"Vzz_1e21_V_per_m2": -0.5, "asymmetry": 0.09, "Vzz_axis": "towards a neighbouring Y", "isotope": "33S", "quadrupole_coupling_size_MHz": 0.836, "highest_NQR_line_MHz": 0.418}, "S3": {"Vzz_1e21_V_per_m2": -0.5, "asymmetry": 0.82, "Vzz_axis": "at 38° to its shortest bond (to Y)", "isotope": "33S", "quadrupole_coupling_size_MHz": 0.832, "highest_NQR_line_MHz": 0.46}}}, "ground_state": {"method": "r²SCAN", "program": "dft", "energy_above_hull_meV_per_atom": 2, "magnetic_order": "none"}, "notes_on_the_results": {"notes": ["At S1, a coarser mesh of k-points changes the gradient by 6%.", "At S2, a coarser mesh of k-points changes the gradient by 12%.", "At S3, a coarser mesh of k-points changes the gradient by 8%.", "By Löwdin's projections, S1's p orbital along the axis of Vzz holds 1.58 electrons, and the two across it 1.58 each on average; S2's p orbital along the axis of Vzz holds 1.58 electrons, and the two across it 1.58 each on average; S3's p orbital along the axis of Vzz holds 1.57 electrons, and the two across it 1.57 each on average. These counts move charge from anions to cations, so they compare only between sites with like neighbours, and to about 0.03 electron. In our tests an imbalance of under 0.2 electron followed the gradient poorly.", "At Ag, Y1, Y2, Y3 and Y4, a coarser mesh of k-points may change the gradient by up to a quarter, or by 0.04 × 10²¹ V/m² where it is small.", "Where the asymmetry is near 1, Vzz's sign and axis say little."]}, "run_times": {"this_property": ["r²SCAN single point with electric field gradients, 2 runs (26 atoms): 18 s (96 k-points) and 33 s (216 k-points) on 16 vCPUs (AMD EPYC).", "r²SCAN single point (26 atoms, 216 k-points): 46 s on 16 vCPUs (AMD EPYC).", "Together these used 26 vCPU-minutes."]}}